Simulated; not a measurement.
{"formula": "Si3N4", "space_group": "P6_3/m", "property": "core-level shift in X-ray photoemission", "of": {"line": "N 1s", "reference": "TiN, in space group 225"}, "method": {"name": "r²SCAN without spin–orbit coupling, with a core electron taken out of one atom in a supercell of 126 atoms, and the valence electrons relaxed (ΔSCF). Our own script subtracts the reference crystal's result", "program": "VASP 6.6.1, with our DFT code and pydefect 0.10.1 for a charged supercell's images", "known_error": "In our tests on 31 lines of mostly covalent crystals with a gap and no oxygen or halogen, it missed the measured shifts by 0.3 eV on average, usually too high, and by about 0.9 in diamond, AlN and ZnS, while in ionic oxides most shifts were about 1 eV too high."}, "notes": ["The hole leaves the supercell charged. The screening part includes a correction of +0.45 eV for its periodic images, with the electrons' permittivity of 4.0 to 4.1 that our DFT code gives in r²SCAN.", "Counted from the valence band's top, as the known error's measurements of such crystals are too, a shift tells as much of that top as of the atom's charge. Counted from the Fermi level, as most spectra are, the line would lie higher by up to that top's real distance from the conduction band. The top is r²SCAN's, whose error differs between kinds of state, so a small shift between two crystals with unlike tops may be the functional's.", "The sites of N are numbered as the structure lists them, and a value without a site is the mean over its atoms.", "A positive shift is a higher binding energy than the reference's. The initial-state part is from the level's depth in the ground state, and the screening part is positive where the hole is screened less well than in the reference. Satellites, vibrations and surfaces are left out.", "The level's depth is from the crystal's own cell, and the screening part from two runs of the supercell with the same settings, with the hole and without. There the hole's atom is a species of its own, and the others may have softer PAW files.", "The reference was calculated at its measured structure.", "The remaining notes are on the crystal's structure and ground state.", "The gap in r²SCAN is typically 20 to 30% too narrow, by our tests."], "structure": {"cell": {"a": 7.606, "c": 2.906}, "sites": [["Si", "6h", 0.1755, 0.4061, 0.25], ["N", "2c", "1/3", "2/3", 0.25], ["N", "6h", 0.3303, 0.2991, 0.25]], "relaxed_in": "r²SCAN", "starting_structure": "a measured one from the Crystallography Open Database"}, "values": {"binding_energy_from_the_valence_band_top_eV": 396.43, "binding_energy_shift_eV": -0.74, "initial_state_part_eV": -2.65, "screening_part_eV": 1.91, "binding_energy_from_the_valence_band_top_by_site_eV": {"N1": 396.12, "N2": 396.53}, "binding_energy_shift_by_site_eV": {"N1": -1.05, "N2": -0.64}, "initial_state_part_by_site_eV": {"N1": -2.96, "N2": -2.55}, "screening_part_by_site_eV": {"N1": 1.91, "N2": 1.9}, "counted_from": "the valence band's top", "reference_counted_from": "the Fermi level"}, "ground_state": {"method": "r²SCAN", "program": "our DFT code", "energy_above_hull_meV_per_atom": 0, "magnetic_order": "none"}, "run_times": {"this_property": ["Our DFT code, r²SCAN DFPT permittivity and Born charges with their ground state (14 atoms, 72 k-points, 72-point k-mesh for the density and further k-points of its own for the field's response): 10 s on 16 vCPUs (AMD EPYC).", "pydefect, image-charge correction: 2 s on 4 vCPUs (AMD EPYC).", "Its runs, timed or not, include those on its reference."]}}